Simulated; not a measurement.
{"formula": "Mg4P6N12Se", "space_group": "I-43m", "property": "band gap", "method": {"name": "HSE06, without phonons or spin–orbit coupling, but for the values that name the coupling", "program": "dft"}, "values": {"band_gap_eV": 6.3, "gap_type": "direct", "valence_top_at": "Γ", "conduction_bottom_at": "Γ", "least_direct_gap_eV": 6.3, "band_gap_with_spin_orbit_eV": 6.27}, "structure": {"cell": {"a": 8.331}, "sites": [["Mg", "8c", 0.177, 0.177, 0.177], ["P", "12d", 0.25, 0.5, 0], ["N", "24g", 0.1436, 0.1436, 0.4202], ["Se", "2a", 0, 0, 0]], "relaxed_in": "r²SCAN", "starting_structure": "a guess, made by putting other elements into another crystal's structure, and relaxing or resizing it with learned potentials"}, "ground_state": {"method": "r²SCAN", "program": "dft", "energy_above_hull_meV_per_atom": 0, "band_gap_eV": 5.55, "magnetic_order": "none"}, "notes_on_the_results": {"notes": ["The gap with spin–orbit coupling is HSE06's, less the 0.03 eV that the coupling takes from the gap in r²SCAN on this structure."], "on_the_method": {"known_error": "In our tests on 19 crystals other than halides to which it gave over 6 eV, HSE06 missed the measured gap, mostly an edge of absorption, by 0.65 eV on average, and was usually too narrow."}}, "run_times": {"this_property": ["HSE06 single point with band energies (23 atoms, 3×3×3 k-mesh, bands at 3 k-points): 19 s on 16 vCPUs (AMD EPYC).", "r²SCAN+SOC single point with band energies (23 atoms, 32 k-points, with a search for the band edges over many further k-points): 32 s on 16 vCPUs (AMD EPYC).", "Together these used 14 vCPU-minutes.", "Of these, the runs added for a study of the band edges with spin–orbit coupling (methods run: r²SCAN+SOC) used 8.5 vCPU-minutes.", "A calculation may also rest on runs that weren't added for it."]}}